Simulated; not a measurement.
{"material": "Cr₃Ir on 3C-SiC(001)", "family": "contacts to silicon carbide", "design": {"semiconductor": "3C-SiC", "face": "(001)", "contact": "Cr3Ir"}, "method": "Our DFT code. The contact is strained by up to 7% to fit the semiconductor's face, in up to eight orientations. For each, the learned potential PET-MAD searches where the two crystals end and how their outer atoms lie. Cells are ranked by its interface energy plus its energy for straining 1 nm of the contact. The lowest four, of those within 0.4 J/m² of the lowest, are relaxed in r²SCAN with PAW at 480 eV. Each alternates semiconductor and contact, with no vacuum and two interfaces, which are searched separately. Unless the face is polar, its barrier is the mean of the two. The electrostatic potential in the semiconductor's middle places the bulk's HSE06 band edges against r²SCAN's Fermi level, and the result is the mean over the cells. A cell's k-mesh is shifted to leave out the zone's centre and its other high-symmetry points, so that r²SCAN's narrow gap holds the Fermi level back less. VASP supplied the edges' small steps from the k-mesh to the true extrema, and the valence edge's rise by spin–orbit coupling.", "check_against_measurements": {"summary": "This method failed its comparison with measurements on such contacts. Against 8 published barriers of cleanly laid or reacted contacts on bare 6H-SiC, it was 0.39 eV off (root mean square), and 0.18 eV too high on average. Seven more, on oxygen-covered 3C-SiC, were 0.71 eV too low. Over all 15, the difference between two contacts was 0.51 eV off, which is worse than the 0.41 eV of predicting none, and had the right sign in only 12 of 23 pairs that differ by 0.2 eV or more. Most compounds, and interface energies, are unchecked. The calculated gaps are 0.11 to 0.14 eV under the measured ones in Hara's thesis (Kyoto University). So these values are this method's, and aren't known to be a real contact's.", "properties": {}}, "no_result": "1 of its 1 cells gave no result, as their electrons didn't reach self-consistency, their distances or energies were impossible, or their runs were lost.", "run_times": ["structure search with the learned potential PET-MAD, 3 runs (130 to 195 atoms): 555 to 985 s each on 16 vCPUs (AMD EPYC)."]}